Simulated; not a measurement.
{"formula": "NiZnGa4", "space_group": "I4/mcm", "property": "relaxed structure and formation energy", "method": {"name": "r²SCAN", "program": "dft", "known_error": "On alloys and other crystals with few anions or none in our tests, it missed measured formation enthalpies by 0.05 eV per atom and volumes by 1.5% on average. Its competing phases and elements may have used any of our builds. Put on one zero, their energies agreed within 0.13 meV per atom in nine of ten, but about one magnetic run in fifty ended in another state."}, "notes": ["A learned potential took the relaxation's first steps, and DFT finished it. No distortion of lower symmetry was looked for, except any that an order of spins or orbitals brings, so the crystal may be unstable against one.", "The hull is built from a list of measured and predicted phases of these elements, in the same method. Most of those were relaxed by a learned potential and then loosely by DFT, which in a few left the potential's cell as it was.", "In our tests the cohesive energies of 22 transition metals missed by 0.4 eV per atom on average, and a compound carries its elements' errors in proportion.", "The states at the Fermi level are averaged over about 0.1 eV.", "The formation energy is relative to ferromagnetic fcc Ni, hcp Zn and α-Ga.", "Our list of phases has no other structure of this formula, so none was compared."], "structure": {"cell": {"a": 6.127, "c": 9.75}, "sites": [["Ni", "4a", 0, 0, 0.25], ["Zn", "4c", 0, 0, 0], ["Ga", "16l", 0.1534, 0.6534, 0.1412]], "relaxed_in": "r²SCAN", "before_relaxation": {"source": "a calculated one from the Alexandria database", "space_group": "I4/mcm", "cell": {"a": 6.216, "c": 9.916}, "sites": [["Ni", "4a", 0, 0, 0.25], ["Zn", "4c", 0, 0, 0], ["Ga", "16l", 0.1537, 0.6537, 0.1401]]}}, "values": {"formation_energy_eV_per_atom": -0.154, "energy_above_hull_meV_per_atom": 34, "cohesive_energy_eV_per_atom": 3.07, "band_gap_eV": 0.0, "states_at_fermi_level_per_eV_per_atom": 0.32, "unenhanced_sommerfeld_coefficient_mJ_per_K2_per_mol_of_atoms": 0.76, "density_g_per_cm3": 7.31, "volume_Å3_per_atom": 15.25, "magnetic_order": "none", "dimensions_of_bonding": 3, "is_polar": false, "nearest_neighbours_Å": {"Ni–Zn": 2.44, "Ni–Ga": 2.55}, "neighbours": {"Ni": "2 Zn at 2.44 Å and 8 Ga at 2.55 Å", "Zn": "2 Ni at 2.44 Å (180° apart) and 8 Ga at 2.70 Å", "Ga": "2 Ni at 2.55 Å, 5 Ga at 2.66 to 2.83 Å and 2 Zn at 2.70 Å"}, "lowest_mixture_of_other_formulas": [{"formula": "Ni3Ga7", "space_group": "R-3m", "share_of_atoms": 0.556, "formation_energy_eV_per_atom": -0.337, "structure_is_from": "our own calculations"}, {"formula": "Ga", "share_of_atoms": 0.278}, {"formula": "Zn", "share_of_atoms": 0.167}], "energy_above_that_mixture_meV_per_atom": 34}, "notes_on_the_results": {"notes": ["The relaxed crystal is itself among the listed phases, one from Alexandria.", "No lower state came from starting with parallel or opposed spins."]}, "run_times": {"relaxation_and_ground_state": ["The learned potential PET-OMat, first guess at the structure, which DFT may not use (12 atoms): 12 s on 4 vCPUs (AMD EPYC).", "r²SCAN single point, 8 runs (12 atoms): from 9 s (200 k-points, light settings) to 23 s (200 k-points, spin-polarised, light settings) on 4 vCPUs (AMD EPYC), summing to 1.9 min.", "r²SCAN single point, 4 runs (24 atoms, spin-polarised, light settings): from 6 s to 14 s (both of those: 100 k-points) on 16 vCPUs (AMD EPYC), summing to 43 s.", "r²SCAN relaxation, 2 runs (12 atoms, 5 steps): 7 s (200 k-points) and 11 s (8×8×8 k-mesh) on 16 vCPUs (AMD EPYC).", "r²SCAN single point with band energies (12 atoms, 245 k-points, bands at 114 k-points): 9 s on 16 vCPUs (AMD EPYC).", "Together these used 27 vCPU-minutes."]}}